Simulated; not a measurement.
{"material": "amorphous SiO₂/largely crystalline HfO₂ with an oxide layer of 50% In and 50% Ti", "family": "dipole layers between amorphous silica and largely crystalline hafnia", "design": {"dopant": "In", "codopant": "Ti", "share": 50}, "added_cations_1e14_per_cm2": {"In": 3.63, "Ti": 3.63}, "method": "Learned potentials made this structure. NEP89 quenched the two films, and PET-MAD relaxed them, and then, with every mass set to 25 u, melted the middle of the stack at 5000 K, held it at 3200 K for 4.5 ps, cooled it to 1400 K in 9 ps and then to 100 K, and relaxed it. r²SCAN at 500 eV (PAW, Γ point, dipole correction) then relaxed it for up to 12 steps, towards 0.12 eV/Å. Atoms tagged 0 stayed where the potentials put them, and those tagged 2 moved as one body. The undoped stacks' and crystalline oxides' values were calculated beforehand in the DFT code, with the same PAW files. A threshold shift is the vacuum step of a blank, which is the same stack with a layer of HfO₂, less this stack's.", "check_against_measurements": "This method missed its check: for six elements, differences between mean shifts were 0.32 V off, where 0.25 was allowed and predicting no change gives 0.44. That supports a large change's direction, and not its size. The other quantities are unchecked. No measured shift was compared for In. Measured with Ti alone, in other stacks: about +0.25 V for 1 nm of its oxide (Maeng et al., Applied Physics Letters 96, 082905, 2010).", "limits": "There is no silicon channel, gate metal or fixed charge, and the layer was put at the interface by hand. The potentials have no explicit long-range electrostatics. PET-MAD's energies favour large dipoles more than r²SCAN's do, so it probably exaggerates differences between layers. The slab's free faces can set its gap. The melt's height is fixed by an assumed volume for each oxide, which the added thickness mostly repeats.", "note": "This is one small glass. Its step scatters from glass to glass by 0.6 to 1.2 V, depending on the layer, so only the mean of many is a prediction. A state's shares are as the DFT code divides it among the atoms, and another division would give other shares.", "zero_of_the_shifts": "The blank only adds HfO₂ to HfO₂, which should shift nothing, yet its vacuum step lies 0.26 ± 0.05 V from that of the stack with no layer, for an unknown cause. So the zero of these shifts is unsure by about that much, and those from the blank were mostly more negative than the measured ones. This layer's mean shift is negative from the blank and positive from the stack with no layer, so the calculation doesn't show which way it moves a threshold.", "threshold_shift_of_all_cells_V": {"mean": -0.048, "standard_error": 0.059, "cells": 126, "mean_from_the_stack_with_no_layer": 0.223}, "r2SCAN": {"vacuum_step_hafnia_less_silica_eV": -1.843, "slab_gap_eV": 3.39, "highest_filled_state_shares": {"Si": 0.02, "O": 0.95, "Hf": 0.01, "In": 0.01, "Ti": 0.01}, "lowest_empty_state_shares": {"Si": 0.01, "O": 0.45, "Hf": 0.06, "In": 0.3, "Ti": 0.18}, "threshold_shift_V": 0.47, "largest_force_left_eV_per_angstrom": 0.11, "dopants": {"In": {"effective_coordination_number": 5.03, "oxygen_bond_angstrom": 2.149, "share_of_its_oxygens_on_Si": 0.22, "share_of_its_oxygens_on_Hf": 0.67}, "Ti": {"effective_coordination_number": 3.81, "oxygen_bond_angstrom": 1.84, "share_of_its_oxygens_on_Si": 0.33, "share_of_its_oxygens_on_Hf": 0.4}}, "Si_O_Si_bridges": 43, "oxygens_on_one_Si": 10, "O_O_bonds": 0}, "structure_from_the_learned_potentials": {"cell_angstrom": [10.5, 10.5, 29.0], "elements": "Si Si Si O Si O Si O O O O Si Si Si Si O O Si O Si Si O O Si O Si O O Si O O Si O Si O Si Si O Si Si Si O O O O O O O O Si O O O O Si O O O O O O O O O O O O O O O O O O Hf Hf O O O O O O O O O Hf O O O O O O O O Hf O O O Hf O Hf O O Hf O Hf Hf Hf O O O Hf O O Hf Hf O O Hf O O Hf Hf O O O Hf Hf O O Hf Hf O Hf O O O O Hf Hf O O Hf O O In O O O O In In O O Ti In Ti Ti O O O O O O O O Ti", "tags": "1011110001110111010111011010011010000100011100000101010010010000010101112111121121112221222121112212112211222222221122221121211112112121121212211111111111111111111111", "positions_angstrom": [[2.878, 7.083, 11.399], [4.583, 10.281, 6.29], [5.565, 5.932, 11.224], [0.84, 0.442, 11.313], [9.138, 8.52, 12.289], [8.182, 3.971, 10.292], [7.96, 3.932, 8.675], [3.571, 0.845, 5.532], [2.392, 4.998, 7.794], [0.499, 8.545, 16.209], [5.93, 6.765, 9.879], [8.05, 5.794, 13.215], [2.43, 1.911, 6.048], [3.918, 0.629, 15.255], [4.921, 2.807, 10.754], [2.925, 0.476, 9.876], [4.439, 0.126, 7.892], [3.053, 2.587, 13.16], [9.932, 1.533, 7.548], [9.265, 3.628, 11.449], [10.161, 1.484, 11.005], [4.417, 6.847, 11.99], [4.771, 2.489, 9.07], [1.811, 9.93, 10.435], [5.228, 4.399, 10.828], [3.667, 1.329, 8.694], [3.092, 6.432, 9.915], [2.744, 3.464, 5.62], [8.448, 7.494, 6.846], [9.193, 4.766, 12.578], [6.879, 0.796, 14.196], [3.612, 7.319, 6.577], [3.386, 3.897, 14.135], [7.721, 10.218, 6.108], [0.664, 5.128, 5.928], [2.115, 6.365, 8.625], [6.062, 6.389, 8.315], [0.002, 8.964, 13.001], [2.249, 4.91, 6.169], [8.604, 1.15, 8.402], [9.87, 1.815, 5.944], [3.495, 2.735, 11.609], [0.797, 9.22, 9.373], [9.443, 7.934, 10.788], [9.361, 3.34, 5.607], [0.924, 1.578, 5.479], [7.606, 2.42, 8.217], [9.434, 7.773, 8.124], [8.337, 8.736, 5.806], [10.317, 7.904, 9.44], [4.711, 6.505, 7.455], [5.938, 1.717, 11.401], [7.852, 10.403, 7.721], [2.697, 8.314, 14.111], [9.651, 4.77, 6.35], [9.295, 4.494, 7.923], [0.68, 6.53, 9.348], [6.132, 10.405, 5.763], [3.072, 6.178, 5.52], [6.766, 5.805, 12.264], [4.128, 8.732, 5.99], [7.008, 7.414, 7.54], [8.808, 6.131, 6.016], [6.715, 4.896, 8.305], [2.352, 7.602, 7.586], [1.958, 6.26, 12.423], [8.712, 0.802, 5.365], [2.515, 8.693, 11.233], [2.51, 1.845, 7.676], [9.128, 0.87, 9.901], [2.172, 5.428, 16.217], [0.086, 3.048, 10.617], [8.64, 1.847, 23.562], [3.454, 7.138, 19.533], [8.295, 0.048, 19.394], [1.639, 0.195, 18.03], [2.087, 8.61, 19.216], [8.61, 3.598, 21.608], [7.71, 6.099, 17.534], [9.736, 3.64, 17.952], [0.956, 8.833, 23.635], [4.478, 8.884, 20.04], [7.195, 1.791, 19.548], [2.003, 1.87, 19.82], [4.765, 5.336, 22.092], [8.644, 8.84, 23.571], [8.608, 0.087, 21.616], [6.953, 0.389, 17.374], [5.885, 3.589, 21.795], [3.395, 1.84, 23.574], [8.613, 7.098, 21.606], [4.529, 2.035, 19.883], [0.64, 7.092, 21.806], [3.142, 3.689, 19.554], [2.124, 5.639, 19.217], [9.739, 5.25, 19.963], [3.396, 8.831, 23.562], [7.354, 7.089, 23.188], [9.593, 0.232, 17.844], [10.02, 5.344, 22.093], [4.882, 7.101, 17.988], [4.795, 9.73, 15.538], [7.349, 3.593, 23.188], [3.361, 7.069, 21.614], [8.596, 6.928, 19.382], [3.07, 0.036, 19.521], [10.02, 8.839, 22.105], [3.355, 0.092, 21.617], [3.356, 3.58, 21.608], [3.394, 5.327, 23.568], [10.021, 1.841, 22.1], [0.954, 1.842, 23.63], [0.951, 5.342, 23.626], [7.352, 0.091, 23.196], [5.624, 1.935, 18.141], [1.82, 3.515, 18.039], [0.633, 3.591, 21.809], [2.105, 0.087, 23.205], [6.205, 8.837, 23.62], [0.634, 0.089, 21.822], [8.407, 3.574, 19.499], [5.946, 5.324, 18.293], [6.2, 5.34, 23.617], [4.383, 1.841, 16.269], [8.641, 5.348, 23.559], [0.661, 5.272, 17.701], [1.045, 9.434, 14.605], [7.359, 8.719, 18.98], [4.471, 3.805, 17.913], [2.104, 7.083, 23.199], [0.409, 9.029, 18.103], [4.512, 0.157, 18.185], [4.764, 1.841, 22.098], [9.707, 8.939, 19.899], [6.202, 1.846, 23.621], [9.742, 1.852, 19.921], [10.26, 7.048, 18.227], [4.772, 8.835, 22.095], [0.574, 1.89, 18.308], [5.88, 0.09, 21.811], [7.192, 5.291, 19.839], [2.104, 3.587, 23.197], [5.886, 7.086, 21.797], [4.563, 5.323, 19.975], [5.685, 9.039, 17.728], [7.653, 5.254, 14.691], [10.034, 0.477, 14.836], [8.067, 9.733, 12.143], [5.4, 9.398, 12.811], [8.148, 0.904, 15.762], [2.997, 3.469, 16.192], [4.784, 6.818, 14.778], [1.435, 2.388, 13.376], [8.442, 4.631, 16.207], [2.808, 6.023, 14.288], [4.53, 8.416, 14.125], [0.06, 2.205, 14.64], [2.37, 0.234, 15.345], [7.025, 3.58, 17.682], [3.964, 1.344, 13.762], [9.994, 5.36, 16.027], [9.184, 2.108, 12.236], [1.005, 2.406, 16.112], [8.593, 7.303, 13.234], [8.89, 2.864, 15.394], [6.569, 0.254, 12.55]]}, "structure_after_r2SCAN": {"cell_angstrom": [10.5, 10.5, 29.0], "elements": "Si Si Si O Si O Si O O O O Si Si Si Si O O Si O Si Si O O Si O Si O O Si O O Si O Si O Si Si O Si Si Si O O O O O O O O Si O O O O Si O O O O O O O O O O O O O O O O O O Hf Hf O O O O O O O O O Hf O O O O O O O O Hf O O O Hf O Hf O O Hf O Hf Hf Hf O O O Hf O O Hf Hf O O Hf O O Hf Hf O O O Hf Hf O O Hf Hf O Hf O O O O Hf Hf O O Hf O O In O O O O In In O O Ti In Ti Ti O O O O O O O O Ti", "tags": "1011110001110111010111011010011010000100011100000101010010010000010101112111121121112221222121112212112211222222221122221121211112112121121212211111111111111111111111", "positions_angstrom": [[2.923, 7.149, 11.337], [4.583, 10.281, 6.29], [5.618, 5.99, 11.188], [0.843, 0.482, 11.301], [9.263, 8.597, 12.274], [8.192, 4.0, 10.285], [7.96, 3.932, 8.675], [3.571, 0.845, 5.532], [2.392, 4.998, 7.794], [0.692, 8.778, 16.068], [5.945, 6.837, 9.854], [8.132, 5.904, 13.13], [2.43, 1.911, 6.048], [4.089, 0.846, 15.141], [5.006, 2.868, 10.694], [2.918, 0.514, 9.876], [4.439, 0.126, 7.892], [3.179, 2.744, 13.048], [9.932, 1.533, 7.548], [9.318, 3.701, 11.403], [10.175, 1.535, 10.98], [4.456, 6.889, 11.958], [4.771, 2.489, 9.07], [1.806, 9.968, 10.406], [5.308, 4.46, 10.789], [3.667, 1.329, 8.694], [3.128, 6.456, 9.882], [2.744, 3.464, 5.62], [8.448, 7.494, 6.846], [9.281, 4.885, 12.491], [7.039, 0.969, 14.124], [3.612, 7.319, 6.577], [3.52, 4.08, 13.973], [7.721, 10.218, 6.108], [0.664, 5.128, 5.928], [2.115, 6.365, 8.625], [6.062, 6.389, 8.315], [0.158, 8.974, 12.957], [2.249, 4.91, 6.169], [8.604, 1.15, 8.402], [9.87, 1.815, 5.944], [3.567, 2.815, 11.493], [0.796, 9.251, 9.35], [9.468, 7.97, 10.78], [9.361, 3.34, 5.607], [0.924, 1.578, 5.479], [7.606, 2.42, 8.217], [9.434, 7.773, 8.124], [8.337, 8.736, 5.806], [10.329, 7.926, 9.425], [4.711, 6.505, 7.455], [6.073, 1.834, 11.346], [7.852, 10.403, 7.721], [2.896, 8.526, 13.982], [9.651, 4.77, 6.35], [9.295, 4.494, 7.923], [0.694, 6.551, 9.367], [6.132, 10.405, 5.763], [3.072, 6.178, 5.52], [6.85, 5.916, 12.186], [4.128, 8.732, 5.99], [7.008, 7.414, 7.54], [8.808, 6.131, 6.016], [6.715, 4.896, 8.305], [2.352, 7.602, 7.586], [1.983, 6.378, 12.376], [8.712, 0.802, 5.365], [2.577, 8.751, 11.164], [2.51, 1.845, 7.676], [9.122, 0.906, 9.907], [2.314, 5.691, 16.042], [0.113, 3.089, 10.559], [8.733, 2.224, 23.354], [3.568, 7.49, 19.326], [8.392, 0.402, 19.193], [1.719, 0.537, 17.876], [2.195, 8.949, 19.02], [8.703, 3.974, 21.399], [7.83, 6.432, 17.341], [9.836, 4.012, 17.753], [1.049, 9.21, 23.427], [4.583, 9.238, 19.836], [7.302, 2.144, 19.38], [2.12, 2.236, 19.62], [4.858, 5.712, 21.884], [8.737, 9.216, 23.363], [8.7, 0.463, 21.407], [7.071, 0.716, 17.255], [5.978, 3.965, 21.587], [3.488, 2.216, 23.366], [8.706, 7.474, 21.398], [4.643, 2.411, 19.688], [0.733, 7.468, 21.598], [3.247, 4.055, 19.35], [2.24, 6.0, 19.006], [9.835, 5.6, 19.766], [3.489, 9.207, 23.354], [7.447, 7.465, 22.98], [9.678, 0.57, 17.598], [10.113, 5.72, 21.885], [4.993, 7.447, 17.788], [4.98, 9.949, 15.427], [7.442, 3.97, 22.98], [3.454, 7.446, 21.406], [8.681, 7.272, 19.166], [3.166, 0.381, 19.327], [10.113, 9.215, 21.897], [3.448, 0.469, 21.409], [3.449, 3.956, 21.4], [3.487, 5.703, 23.36], [10.114, 2.218, 21.892], [1.047, 2.218, 23.422], [1.044, 5.718, 23.418], [7.445, 0.467, 22.988], [5.744, 2.27, 17.969], [1.901, 3.877, 17.86], [0.726, 3.968, 21.601], [2.198, 0.463, 22.997], [6.298, 9.213, 23.411], [0.727, 0.465, 21.614], [8.505, 3.933, 19.309], [6.049, 5.673, 18.073], [6.292, 5.716, 23.409], [4.552, 2.11, 16.093], [8.734, 5.724, 23.35], [0.775, 5.637, 17.478], [1.238, 9.639, 14.468], [7.471, 9.055, 18.789], [4.576, 4.136, 17.698], [2.197, 7.459, 22.99], [0.52, 9.365, 17.926], [4.616, 0.499, 18.018], [4.857, 2.217, 21.89], [9.823, 9.335, 19.698], [6.295, 2.222, 23.413], [9.841, 2.204, 19.711], [10.359, 7.393, 18.057], [4.865, 9.211, 21.887], [0.69, 2.244, 18.122], [5.973, 0.466, 21.603], [7.281, 5.653, 19.634], [2.197, 3.964, 22.988], [5.979, 7.462, 21.589], [4.674, 5.682, 19.763], [5.8, 9.38, 17.519], [7.698, 5.343, 14.584], [10.232, 0.681, 14.67], [8.285, 9.887, 12.152], [5.61, 9.547, 12.71], [8.352, 1.108, 15.654], [3.119, 3.71, 16.026], [4.963, 6.997, 14.683], [1.567, 2.543, 13.249], [8.583, 4.864, 16.089], [2.98, 6.236, 14.148], [4.72, 8.6, 14.028], [0.189, 2.426, 14.494], [2.555, 0.422, 15.281], [7.145, 3.918, 17.513], [4.099, 1.506, 13.634], [10.089, 5.688, 15.827], [9.233, 2.204, 12.22], [1.162, 2.658, 15.96], [8.642, 7.421, 13.222], [9.061, 3.08, 15.284], [6.77, 0.411, 12.476]]}, "run_times": ["melt and quench of 2 cells with the learned potential PET-MAD, 64 runs (166 atoms): 2,006 to 6,057 s each on 4 vCPUs (AMD EPYC, Intel Xeon).", "r²SCAN relaxation, 127 runs (166 atoms): 87 to 971 s each on 16 vCPUs (AMD EPYC, Intel Xeon).", "HSE06 single point, 4 runs (166 atoms): 554 to 1,938 s each on 16 vCPUs (AMD EPYC, Intel Xeon)."]}